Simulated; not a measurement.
{"formula": "Zr6PtC4", "space_group": "Cmcm", "property": "optical response and colour of a metal", "method": {"name": "r²SCAN", "program": "dft", "known_error": "In our tests on 21 metals, its reflectance near 633 nm missed the measured one by 4 percentage points in the median, but by 19 to 28 in copper, TiN and AuAl₂, and in an earlier test by 38 in VN."}, "notes": ["The spectrum is that of independent particles, without local fields or spin–orbit coupling. The free electrons' damping isn't calculated, but taken as 0.1 eV. The transitions between bands are smeared by 0.1 eV, and their lifetimes, which would smooth peaks and dips, are left out.", "A reflectance is a flat surface's at normal incidence, and the colour is that of its mirror reflection in daylight. They and ε are means over polarisations. The film is free-standing and has that mean ε, and the sunlight is AM1.5G. The sphere is far smaller than the wavelength, and a value for a range is a mean over photon energy.", "The lowest plasmon is taken as the first energy at which ε₁ rises through zero with an ε₂ under 2, or under 5 if that zero is sharp. The strongest peak of energy loss can lie far higher. Over 8 eV ε₁ often grazes zero, so the plasmon can be many eV wide, and another zero could have counted. Its energy hasn't been tested against measurement."], "values": {"unscreened_plasma_energy_of_free_electrons_eV": 2.88, "least_unscreened_plasma_energy_over_polarisations_eV": 1.66, "polarisation_of_plasmon_and_onset": "along a", "lowest_plasmon_eV": 16.1, "interband_onset_eV": null, "reflectance_percent": {"450 nm": 41, "550 nm": 41, "633 nm": 43, "650 nm": 44}, "permittivity_at_633_nm": {"ε1": 2.1, "ε2": 12}, "interband_ε2": {"0.5 eV": 51, "0.75 eV": 47, "1 eV": 39, "1.25 eV": 26, "1.5 eV": 21, "2 eV": 12, "3 eV": 12, "5 eV": 9.8}, "colour_CIELAB": {"L*": 70, "a*": 2, "b*": -1, "C*": 2}, "sunlight_absorbed_by_an_opaque_piece_percent": 48, "daylight_through_a_10_nm_film_percent": 35, "width_of_hyperbolic_range_eV": 0.0, "absorption_of_a_small_sphere_in_water_um2_per_um3": {"400 to 700 nm": 16, "700 to 1350 nm": 6.4}, "mean_interband_ε2_from_800_to_2500_nm": 36}, "structure": {"cell": {"a": 3.375, "b": 11.206, "c": 17.711}, "sites": [["Zr", "4a", 0, 0, 0], ["Zr", "4c", 0, 0.1545, 0.25], ["Zr", "8f", 0, 0.2763, 0.5779], ["Zr", "8f", 0, 0.4587, 0.151], ["Pt", "4c", 0, 0.8357, 0.25], ["C", "8f", 0, 0.0896, 0.1218], ["C", "8f", 0, 0.3609, 0.0396]], "relaxed_in": "r²SCAN", "starting_structure": "a calculated one from the Alexandria database"}, "ground_state": {"method": "r²SCAN", "program": "dft", "energy_above_hull_meV_per_atom": 0, "magnetic_order": "none"}, "notes_on_the_results": {"notes": ["The free electrons' plasma energy is 2.88 eV (3.9 along a, 2.6 along b and 1.7 along c). The plasmon is given for light polarised along a, where the crystal conducts best. That polarisation's ε₁ first rises through zero at 1.91 eV, but with an ε₂ of 10 that is too damped to count as a plasmon. The lowest zero that is sharp, or has little loss, is the plasmon at 16.10 eV.", "For light polarised along a, the ε₂ of the transitions between bands is already over 1 at 0.3 eV, the lowest energy that is looked at, so no onset is given. A clear window, in which it stays under 1 just above the plasmon, is looked for only where the plasmon lies under 5 eV.", "At 633 nm, depending on the polarisation, it reflects 41% along a, 43% along b and 43% along c, a contrast of 2 points.", "The absorption of a small sphere of it in water has no strong, clear peak between 0.5 and 5 eV, but rises to 45 μm² per μm³ by 5 eV. The sphere's plasmon needs ε₁ near −3.5 and a small ε₂.", "From 0.3 eV, the lowest energy that is looked at, to 1.45 eV, ε₁ is negative for one polarisation and positive for another, and that is the widest of several such stretches. But to count as hyperbolic it has to be larger in size than ε₂ in both, and no such range is 0.05 eV wide. Within that stretch it comes nearest at 1.18 eV, where ε is −17 + 28i along a, −7.2 + 29i along b and 12 + 29i along c."]}, "run_times": {"this_property": ["r²SCAN single point with independent-particle optics (22 atoms, 216 k-points, 108-point k-mesh for the optics, 280 bands, k·p interpolation between the k-points): 95 s on 16 vCPUs (AMD EPYC)."]}}